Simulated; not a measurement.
{"formula": "Mg3Ag2Au4", "space_group": "C2/c", "property": "relaxed structure and formation energy", "method": {"name": "r²SCAN", "program": "dft", "known_error": "On alloys and other crystals with few anions or none in our tests, it missed measured formation enthalpies by 0.05 eV per atom and volumes by 1.5% on average. Its competing phases and elements may have used any of our builds. Put on one zero, their energies agreed within 0.13 meV per atom in nine of ten, but about one magnetic run in fifty ended in another state."}, "notes": ["A learned potential took the relaxation's first steps, and DFT finished it. No distortion of lower symmetry was looked for, except any that an order of spins or orbitals brings, so the crystal may be unstable against one.", "The values with spin–orbit coupling rest on a further run, with no atom moved. All the others leave it out.", "The hull is built from a list of measured and predicted phases of these elements, in the same method. Most of those were relaxed by a learned potential and then loosely by DFT, which in a few left the potential's cell as it was.", "In our tests the cohesive energies of 22 transition metals missed by 0.4 eV per atom on average, and a compound carries its elements' errors in proportion.", "The states at the Fermi level are averaged over about 0.1 eV.", "A label such as Mg1 counts that element's sites, in the structure's order.", "The formation energy is relative to hcp Mg, fcc Ag and fcc Au.", "Our list of phases has no other structure of this formula, so none was compared."], "structure": {"cell": {"a": 13.261, "b": 9.679, "c": 4.988, "beta": 99.11}, "sites": [["Mg", "4e", 0, 0.131, 0.25], ["Mg", "8f", 0.1638, 0.3791, 0.0873], ["Ag", "8f", 0.1114, 0.1189, 0.7988], ["Au", "8f", 0.0545, 0.3706, 0.5293], ["Au", "8f", 0.2239, 0.1286, 0.3455]], "relaxed_in": "r²SCAN", "before_relaxation": {"source": "a calculated one from the Alexandria database", "space_group": "C2/c", "cell": {"a": 13.415, "b": 9.785, "c": 5.025, "beta": 99.37}, "sites": [["Mg", "4e", 0, 0.1302, 0.25], ["Mg", "8f", 0.1645, 0.3785, 0.0867], ["Ag", "8f", 0.1111, 0.1194, 0.8002], ["Au", "8f", 0.0544, 0.3711, 0.5283], ["Au", "8f", 0.2238, 0.1284, 0.3466]]}}, "values": {"formation_energy_eV_per_atom": -0.376, "energy_above_hull_meV_per_atom": 57, "cohesive_energy_eV_per_atom": 3.1, "band_gap_eV": 0.0, "states_at_fermi_level_per_eV_per_atom": 0.26, "unenhanced_sommerfeld_coefficient_mJ_per_K2_per_mol_of_atoms": 0.61, "density_g_per_cm3": 11.31, "volume_Å3_per_atom": 17.56, "magnetic_order": "none", "formation_energy_with_spin_orbit_eV_per_atom": -0.381, "band_gap_with_spin_orbit_eV": 0.0, "states_at_fermi_level_with_spin_orbit_per_eV_per_atom": 0.26, "dimensions_of_bonding": 3, "is_polar": false, "nearest_neighbours_Å": {"Mg–Au": 2.74, "Ag–Au": 2.81}, "neighbours": {"Mg1": "4 Au (2 at 2.74 and 2 at 2.93 Å) and 6 Ag (2 at 2.82, 2 at 2.88 and 2 at 2.90 Å)", "Mg2": "8 Au at 2.80 to 2.98 Å and 2 Ag at 2.93 and 2.94 Å", "Ag": "4 Au at 2.81 to 2.90 Å, 5 Mg at 2.82 to 2.94 Å and 1 Ag at 2.92 Å", "Au1": "5 Mg at 2.74 to 2.93 Å, 4 Au at 2.82 to 2.93 Å and 1 Ag at 2.83 Å", "Au2": "5 Mg at 2.80 to 2.98 Å, 3 Ag (1 at 2.81, 1 at 2.89 and 1 at 2.90 Å) and 2 Au at 2.84 and 2.91 Å"}, "shortest_distances_of_other_pairs_Å": {"Mg–Mg": 3.42}, "lowest_mixture_of_other_formulas": [{"formula": "Mg2Au3", "space_group": "I4/mmm", "share_of_atoms": 0.417, "formation_energy_eV_per_atom": -0.533, "structure_is_from": "Alexandria"}, {"formula": "MgAu", "space_group": "Pm-3m", "share_of_atoms": 0.333, "formation_energy_eV_per_atom": -0.61, "structure_is_from": "the Materials Project"}, {"formula": "Ag8Au", "space_group": "I4/mmm", "share_of_atoms": 0.25, "formation_energy_eV_per_atom": -0.03, "structure_is_from": "Alexandria"}], "energy_above_that_mixture_meV_per_atom": 57}, "notes_on_the_results": {"notes": ["No lower state came from starting with parallel spins."]}, "run_times": {"relaxation_and_ground_state": ["The learned potential PET-MAD, first guess at the structure, which DFT may not use (18 atoms): 7 s on 4 vCPUs (AMD EPYC).", "r²SCAN single point (18 atoms, 30 k-points, spin-polarised): 18 s on 4 vCPUs (Intel Xeon).", "r²SCAN single point, 4 runs (18 atoms): from 8 s (120 k-points, light settings) to 41 s (288 k-points) on 16 vCPUs (Intel Xeon), summing to 88 s.", "r²SCAN relaxation, 2 runs (18 atoms): 19 s (135 k-points, 5 steps) and 21 s (288 k-points, 4 steps) on 16 vCPUs.", "r²SCAN single point with band energies (18 atoms, 147 k-points, bands at 221 k-points): 34 s on 16 vCPUs (Intel Xeon).", "r²SCAN single point with density of states (18 atoms, 75 k-points, 600-point k-mesh for the density of states): 23 s on 16 vCPUs (Intel Xeon).", "r²SCAN+SOC single point with density of states (18 atoms, 75 k-points, 600-point k-mesh for the density of states): 1.9 min on 16 vCPUs (Intel Xeon).", "Together these used 82 vCPU-minutes."]}}